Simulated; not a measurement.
{"formula": "SrZrN2", "space_group": "I-42d", "property": "effective masses", "method": {"name": "r²SCAN without spin–orbit coupling or phonons, as the bare bands' conductivity masses, averaged over each edge's carriers at 300 K", "program": "The DFT code and BoltzTraP2 26.3.1", "known_error": "In our tests against HSE06 with spin–orbit coupling, r²SCAN's mean masses were 8% off for the electrons of 12 semiconductors and 13% off for the holes of nine, which were mostly too light."}, "notes": ["A carrier's mass is the harmonic mean over directions.", "The distance to the next band is the least at one k-point, among the states within 0.1 eV of the edge.", "Coordinates of k are in the reciprocal axes of the conventional cell.", "The remaining notes are on the crystal's structure and ground state.", "The gap in r²SCAN is typically 20 to 30% too narrow, by our tests."], "caution": "The crystal's structure or ground state is in some doubt; see the notes after the results.", "structure": {"cell": {"a": 5.82, "c": 8.424}, "sites": [["Sr", "4a", 0, 0, 0], ["Zr", "4b", 0, 0, 0.5], ["N", "8d", 0.3197, 0.25, 0.125]], "relaxed_in": "r²SCAN", "starting_structure": "a calculated one from the Alexandria database"}, "values": {"electron_mass_mₑ": 0.56, "electron_masses_by_direction_mₑ": {"in the ab plane": 0.62, "along c": 0.46}, "electron_density_of_states_mass_mₑ": 0.56, "effective_density_of_conduction_states_at_300_K_per_cm3": 1e+19, "conduction_bottom_at": "Γ", "distance_to_the_next_conduction_band_eV": 0.7, "hole_mass_mₑ": 1.4, "hole_masses_by_direction_mₑ": {"in the ab plane": 1.0, "along c": 4.1}, "hole_density_of_states_mass_mₑ": 4.3, "effective_density_of_valence_states_at_300_K_per_cm3": 2.3e+20, "valence_top_at": "near k = (0.14, 0, 1)", "distance_to_the_next_valence_band_eV": 0.0}, "ground_state": {"method": "r²SCAN", "program": "dft", "energy_above_hull_meV_per_atom": 79, "magnetic_order": "none"}, "notes_on_the_results": {"notes": ["The remaining notes are on the crystal's structure and ground state.", "The crystal lies 79 meV per atom above another structure of this formula, one from the Materials Project in space group P4/nmm.", "Another structure of this formula, one from the Materials Project in space group R-3m, lies 76 meV per atom below the crystal."]}, "run_times": {"this_property": ["r²SCAN single point with band energies, 4 runs (8 atoms, 75 k-points): from 5 s (bands at 1 k-point) to 34 s (bands at 180 k-points) on 4 vCPUs (Intel Xeon), summing to 84 s.", "r²SCAN single point with band energies, 3 runs (8 atoms, 75 k-points): from 6 s (bands at 320 k-points) to 13 s (bands at 245 k-points) on 16 vCPUs, summing to 27 s.", "BoltzTraP2, band interpolation and Boltzmann transport (8 atoms, 4 bands, 622 irreducible k-points): 19 s on 4 vCPUs (AMD EPYC).", "Together these used 14 vCPU-minutes."]}}